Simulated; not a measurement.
{"formula": "La4PdCu3", "space_group": "Pmm2", "property": "electric field gradients and quadrupole couplings", "method": {"name": "r²SCAN", "program": "our DFT code", "known_error": "In our tests on 74 crystals, none a known magnet or with a U, 83 quadrupole couplings lay typically 10% from the measured ones, but small ones can be far off, and in four salts with nearly degenerate d orbitals Fe's Mössbauer splittings were mostly 1.6 to 3 times too large."}, "notes": ["The gradients are for atoms at rest. Vzz is the tensor's principal value of largest size. A coupling is the size of eQVzz/h, for the isotope's tabulated quadrupole moment Q (Stone, IAEA, INDC(NDS)-0833, 2021). A site's number counts its element's sites in the structure's order.", "The gradient at Pd is what is left of large parts that cancel. In our repeats of gradients over 0.3 × 10²¹ V/m² that passed our other checks, our DFT code's and VASP's sizes differed by over a quarter at 3 of 36 sites of Pd and 12 of 55 of Pt.", "The gradients are those of the magnetic state, whose order, uneven filling of the orbitals or slight distortion can give a site a gradient or an asymmetry that the structure's symmetry forbids. Where it makes a site's atoms differ, the largest is given. An NQR line leaves out the hyperfine field of that order, which would split it."], "caution": "Some of these results are doubtful; see the notes after them.", "values": {"sites": {"La1": {"Vzz_1e21_V_per_m2": -6.01, "asymmetry": 0.56, "isotope": "139La", "quadrupole_coupling_size_MHz": 30.0, "highest_NQR_line_MHz": 6.21}, "La2": {"Vzz_1e21_V_per_m2": -6.09, "asymmetry": 0.79, "isotope": "139La", "quadrupole_coupling_size_MHz": 30.3, "highest_NQR_line_MHz": 6.06}, "La3": {"Vzz_1e21_V_per_m2": 3.8, "asymmetry": 0.93, "isotope": "139La", "quadrupole_coupling_size_MHz": 18.9, "highest_NQR_line_MHz": 3.68}, "La4": {"Vzz_1e21_V_per_m2": 5.99, "asymmetry": 0.74, "isotope": "139La", "quadrupole_coupling_size_MHz": 29.8, "highest_NQR_line_MHz": 6.02}, "Pd": {"Vzz_1e21_V_per_m2": -7.16, "asymmetry": 0.91, "isotope": "105Pd", "quadrupole_coupling_size_MHz": 114, "highest_NQR_line_MHz": 30.7}, "Cu1": {"Vzz_1e21_V_per_m2": -3.54, "asymmetry": 0.7, "Vzz_axis": "along b", "isotope": "63Cu", "quadrupole_coupling_size_MHz": 18.8, "highest_NQR_line_MHz": 10.1}, "Cu2": {"Vzz_1e21_V_per_m2": -4.28, "asymmetry": 0.84, "Vzz_axis": "along b", "isotope": "63Cu", "quadrupole_coupling_size_MHz": 22.8, "highest_NQR_line_MHz": 12.6}, "Cu3": {"Vzz_1e21_V_per_m2": -4.36, "asymmetry": 0.73, "Vzz_axis": "along b", "isotope": "63Cu", "quadrupole_coupling_size_MHz": 23.2, "highest_NQR_line_MHz": 12.6}}}, "structure": {"cell": {"a": 3.984, "b": 4.619, "c": 10.99}, "sites": [["La", "1a", 0, 0, 0], ["La", "1b", 0, 0.5, 0.2762], ["La", "1c", 0.5, 0, 0.5], ["La", "1d", 0.5, 0.5, 0.7748], ["Pd", "1a", 0, 0, 0.7116], ["Cu", "1b", 0, 0.5, 0.5676], ["Cu", "1c", 0.5, 0, 0.2], ["Cu", "1d", 0.5, 0.5, 0.072]], "relaxed_in": "r²SCAN", "starting_structure": "a calculated one from the Alexandria database"}, "ground_state": {"method": "r²SCAN", "program": "our DFT code", "energy_above_hull_meV_per_atom": 16, "magnetic_order": "ferromagnetic", "kind_of_order_is_decided_in_this_method": false}, "notes_on_the_results": {"notes": ["By Löwdin's projections, Cu1's d orbitals hold 9.69 electrons, and dxy + dx²−y² − (dxz + dyz)/2 − dz² is 0.00, with z along the axis of Vzz; Cu2's d orbitals hold 9.69 electrons, and dxy + dx²−y² − (dxz + dyz)/2 − dz² is −0.01, with z along the axis of Vzz; Cu3's d orbitals hold 9.69 electrons, and dxy + dx²−y² − (dxz + dyz)/2 − dz² is 0.00, with z along the axis of Vzz. These counts move charge from anions to cations, so they compare only between sites with like neighbours, and to about 0.03 electron. A positive imbalance makes Vzz more positive, but uneven p orbitals, which aren't counted, often outweigh it.", "At La1, La2, La3, La4 and Pd, a coarser mesh of k-points may change the gradient by up to a quarter, or by 0.04 × 10²¹ V/m² where it is small.", "Where the asymmetry is near 1, Vzz's sign and axis say little.", "The remaining notes are on the crystal's structure and ground state.", "The magnetic order is undecided, since a rougher run with opposed spins, which are slight within the atomic spheres, ended near or below parallel spins and wasn't followed up. DFT often gives a metal weak moments that the real one lacks, so this one's may not be real."]}, "run_times": {"this_property": ["Our DFT code, r²SCAN single point with electric field gradients, 2 runs (8 atoms, spin-polarised): 2.5 min (880 k-points) and 4.7 min (1,950 k-points) on 16 vCPUs (AMD EPYC).", "Our DFT code, r²SCAN single point (8 atoms, 432 k-points, spin-polarised): 83 s on 16 vCPUs (AMD EPYC).", "Together these used 2.3 vCPU-hours."]}}